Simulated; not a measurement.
{"formula": "La3Ru2Cu4", "space_group": "C2/m", "property": "optical response and colour of a metal", "method": {"name": "r²SCAN", "program": "dft", "known_error": "In our tests on 21 metals, its reflectance near 633 nm missed the measured one by 4 percentage points in the median, but by 19 to 28 in copper, TiN and AuAl₂, and in an earlier test by 38 in VN."}, "notes": ["The spectrum is that of independent particles, without local fields or spin–orbit coupling. The free electrons' damping isn't calculated, but taken as 0.1 eV. The transitions between bands are smeared by 0.1 eV, and their lifetimes, which would smooth peaks and dips, are left out.", "A reflectance is a flat surface's at normal incidence, and the colour is that of its mirror reflection in daylight. They and ε are means over polarisations. The film is free-standing and has that mean ε, and the sunlight is AM1.5G. The sphere is far smaller than the wavelength, and a value for a range is a mean over photon energy.", "r²SCAN puts the filled d bands of Cu too high, so any transitions from them begin too low, in a true metal by some tenths of an eV. r²SCAN misplaces the f levels of La, so the transitions from or to them are unreliable.", "The lowest plasmon is taken as the first energy at which ε₁ rises through zero with an ε₂ under 2, or under 5 if that zero is sharp. The strongest peak of energy loss can lie far higher. Over 8 eV ε₁ often grazes zero, so the plasmon can be many eV wide, and another zero could have counted. Its energy hasn't been tested against measurement."], "values": {"unscreened_plasma_energy_of_free_electrons_eV": 2.83, "least_unscreened_plasma_energy_over_polarisations_eV": 2.16, "polarisation_of_plasmon_and_onset": "in the direction in which the crystal conducts best", "lowest_plasmon_eV": 11.17, "interband_onset_eV": null, "reflectance_percent": {"450 nm": 57, "550 nm": 59, "633 nm": 60, "650 nm": 60}, "permittivity_at_633_nm": {"ε1": -1.2, "ε2": 28}, "interband_ε2": {"0.5 eV": 47, "0.75 eV": 33, "1 eV": 32, "1.25 eV": 32, "1.5 eV": 34, "2 eV": 27, "3 eV": 15, "5 eV": 5.6}, "plasmonic_quality_−ε1/ε2_at_633_nm": 0.04, "colour_CIELAB": {"L*": 81, "a*": 1, "b*": 1, "C*": 2}, "sunlight_absorbed_by_an_opaque_piece_percent": 41, "daylight_through_a_10_nm_film_percent": 18, "width_of_hyperbolic_range_eV": 0.0, "absorption_of_a_small_sphere_in_water_um2_per_um3": {"400 to 700 nm": 13, "700 to 1350 nm": 3.9}, "mean_interband_ε2_from_800_to_2500_nm": 34}, "structure": {"cell": {"a": 10.988, "b": 4.222, "c": 8.301, "beta": 103.99}, "sites": [["La", "2a", 0, 0, 0], ["La", "4i", 0.3249, 0, 0.3468], ["Ru", "4i", 0.3906, 0, 0.7265], ["Cu", "4i", 0.0461, 0, 0.3824], ["Cu", "4i", 0.2762, 0, 0.9463]], "relaxed_in": "r²SCAN", "starting_structure": "a calculated one from the Alexandria database"}, "ground_state": {"method": "r²SCAN", "program": "dft", "energy_above_hull_meV_per_atom": 72, "magnetic_order": "none"}, "notes_on_the_results": {"notes": ["The free electrons' plasma energy is 2.83 eV (3.5 at 34° from a, 2.6 along b and 2.2 at 48° from c). The plasmon is given for light polarised in the direction in which the crystal conducts best. That polarisation's ε₁ first rises through zero at 0.84 eV, but with an ε₂ of 30 that is too damped to count as a plasmon. The lowest zero that is sharp, or has little loss, is the plasmon at 11.17 eV.", "For light polarised in the direction in which the crystal conducts best, the ε₂ of the transitions between bands is already over 1 at 0.3 eV, the lowest energy that is looked at, so no onset is given. A clear window, in which it stays under 1 just above the plasmon, is looked for only where the plasmon lies under 5 eV.", "At 633 nm, by axis, ε is −4.9 + 28i at 36° from c, −0.80 + 30i along b and 2.2 + 26i at 50° from a. Depending on the polarisation, the reflectance runs from 57 to 62%, a contrast of 4 points by the unrounded values.", "The absorption of a small sphere of it in water has no strong, clear peak between 0.5 and 5 eV, but rises to 100 μm² per μm³ by 5 eV. The sphere's plasmon needs ε₁ near −3.5 and a small ε₂.", "From 0.3 eV, the lowest energy that is looked at, to 0.84 eV, ε₁ is negative for one polarisation and positive for another, and that is the widest of several such stretches. But to count as hyperbolic it has to be larger in size than ε₂ in both, and no such range is 0.05 eV wide. Within that stretch it comes nearest at 0.65 eV, where ε is −19 + 34i at 25° from a and 20 + 34i at 39° from c."]}, "run_times": {"this_property": ["r²SCAN single point with independent-particle optics (9 atoms, 384 k-points, 171 bands, k·p interpolation between the k-points): 81 s on 16 vCPUs (AMD EPYC)."]}}